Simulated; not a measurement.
{"formula": "Ni3Au2Ga8", "space_group": "Cmmm", "property": "Mössbauer parameters", "of": {"nucleus": "197Au"}, "method": {"name": "r²SCAN", "program": "dft", "known_error": "Those of linear gold(I) were 11 to 38% too small, and those of square-planar gold(III) up to 1.9 mm/s off, most of all where the measured one is near zero."}, "notes": ["Spin–orbit coupling is left out, which can move the gradients at and beside Au. In our tests it moved some heavy elements' by next to nothing, and Bi's in Bi₂Se₃ by over half.", "The line was fitted to shifts from −1.47 to +2.45 mm/s, so one outside that range may be further off."], "values": {"sites": {"Au": {"isomer_shift_mm_per_s": null, "quadrupole_splitting_mm_per_s": -0.57, "Vzz_1e21_V_per_m2": -5.11, "asymmetry": 0.55, "Vzz_axis": "along b"}}}, "structure": {"cell": {"a": 7.894, "b": 13.109, "c": 3.927}, "sites": [["Ni", "2a", 0, 0, 0], ["Ni", "4h", 0.2356, 0, 0.5], ["Au", "4i", 0, 0.2582, 0], ["Ga", "4j", 0, 0.1233, 0.5], ["Ga", "4j", 0, 0.3979, 0.5], ["Ga", "8p", 0.2491, 0.3861, 0]], "relaxed_in": "r²SCAN", "starting_structure": "a calculated one from the Alexandria database"}, "ground_state": {"method": "r²SCAN", "program": "dft", "energy_above_hull_meV_per_atom": 73, "magnetic_order": "none"}, "notes_on_the_results": {"notes": ["The parameters are for atoms at rest. Velocities are for the γ ray of 77.3 keV. The splitting has the sign of eQVzz, for the ground level's tabulated quadrupole moment Q of +547 mb (Stone, IAEA, INDC(NDS)-0833, 2021).", "At Au the isomer shift comes out as +4.19 mm/s.", "At Au, a coarser mesh of k-points changes the quadrupole splitting by 0.04 mm/s.", "By Löwdin's projections in the DFT code, Au's d orbitals hold 9.52 electrons, and dxy + dx²−y² − (dxz + dyz)/2 − dz² is +0.06, with z along the axis of Vzz. These counts move charge from anions to cations, so they compare only between sites with like neighbours, and to about 0.03 electron. A positive imbalance makes Vzz more positive, but uneven p orbitals, which aren't counted, often outweigh it.", "The isomer shift is against a source in Pt, from the density at the nucleus by a straight line that is fitted to the measured shifts of 12 sites. It misses those by nearly a fifth of their range, so the shift isn't given as a value."]}, "run_times": {"this_property": ["r²SCAN single point with electric field gradients (13 atoms, 960 k-points): 76 s on 4 vCPUs (Intel Xeon).", "r²SCAN single point with electric field gradients on a coarser k-mesh as a check (13 atoms, 480 k-points): 36 s on 4 vCPUs (Intel Xeon).", "r²SCAN single point (13 atoms, 480 k-points): 10 s on 16 vCPUs (AMD EPYC).", "Together these used 10 vCPU-minutes."]}}